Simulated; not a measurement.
{"formula": "BaTeO3", "space_group": "Pnma", "property": "Bader charges", "method": {"name": "r²SCAN, with Bader's analysis of the density", "program": "our DFT code", "known_error": "In our tests on over 100 crystals, our DFT code's and VASP's mean charges of an element differed by 0.01 e in the median, and by about 0.3 e at most, in perchlorates, where our DFT code's match a calculation with all the electrons."}, "notes": ["Sites are numbered by element in the order of the structure's list, and are given only where an element's atoms differ by 0.05 e or more.", "A Bader charge is not an oxidation state: in a salt it's usually smaller, and in an alloy it also counts how the atoms share the space.", "Our own script averages the atoms' charges, and gives any maximum of the density on a bond between two like atoms of a non-metal or metalloid to those atoms.", "The values leave out spin–orbit coupling.", "The remaining notes are on the crystal's structure and ground state.", "The gap in r²SCAN is typically 20 to 30% too narrow, by our tests."], "values": {"mean_charges_e": {"Ba": 1.65, "Te": 2.21, "O": -1.29}, "charges_of_unlike_sites_e": {"Te1": 2.17, "Te2": 2.23, "Te3": 2.25, "O1": -1.26, "O2": -1.28, "O3": -1.28, "O4": -1.31, "O5": -1.3, "O6": -1.28}, "mean_basin_volumes_Å3": {"Ba": 24.4, "Te": 20.9, "O": 16.4}}, "structure": {"cell": {"a": 14.916, "b": 6.149, "c": 12.374}, "sites": [["Ba", "4c", 0.0062, 0.25, 0.1382], ["Ba", "4c", 0.1937, 0.25, 0.8567], ["Ba", "4c", 0.485, 0.25, 0.8722], ["Te", "4c", 0.1612, 0.25, 0.3865], ["Te", "4c", 0.3147, 0.25, 0.1508], ["Te", "4c", 0.361, 0.25, 0.5958], ["O", "4c", 0.0417, 0.25, 0.4248], ["O", "4c", 0.3433, 0.25, 0.0043], ["O", "4c", 0.4761, 0.25, 0.6543], ["O", "8d", 0.1171, 0.52, -0.0007], ["O", "8d", 0.1168, 0.5238, 0.7112], ["O", "8d", 0.1566, 0.0185, 0.2884]], "relaxed_in": "r²SCAN", "starting_structure": "a measured one from the Crystallography Open Database"}, "ground_state": {"method": "r²SCAN", "program": "our DFT code", "energy_above_hull_meV_per_atom": 0, "magnetic_order": "none"}, "run_times": {"this_property": ["Our DFT code, r²SCAN single point with Bader charges (60 atoms, 40 k-points): 62 s on 16 vCPUs (AMD EPYC)."]}}